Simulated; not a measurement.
{"formula": "Sr2Mg3Zn6", "space_group": "Cmmm", "property": "orbital make-up of the electronic states", "method": {"name": "r²SCAN, with Löwdin's projections of the states", "program": "our DFT code", "known_error": "In our tests on 61 crystals, our DFT code and VASP agreed within 0.05 eV on a centre and 1 point on a share nine times in ten, but another choice of orbitals often changes a share by 10 to 60% of itself, and typically moves a centre by 0.1 eV, or by 0.3 for an early metal's d and 0.7 for a metal's p."}, "notes": ["Our DFT code projects the states on free atoms' orbitals, made orthogonal by Löwdin's method, and our own script averages over energy, so counts and shares are approximate.", "A shell's centre is the mean energy of the middle 80% of its filled states, over all its element's atoms, and its marks are the means around their 10% and 90% points. Its count includes its share of the bonds, so a formally empty shell has one too.", "In our tests against measurement (in arXiv:1505.05245 and arXiv:2007.11150), r²SCAN put the d states of Zn and Cd 1.6 to 3.2 eV too high.", "Energies are from the Fermi level, and states are counted down to −17 eV. A shell may have gaps between its marks, so its centre is a mean and needn't be a level. Weight in a distant band can pull a mark far out, and the centre too.", "Densities of states are of both spins, and are converged to about 5%, except beside narrow peaks and in dips. Those at the Fermi level are averaged over about 0.1 eV, so beside a steep edge they take in its tail.", "The empty d shell of Sr is projected on for the shares, and not for the counts.", "The d shell of Sr is wide enough to take in part of the neighbours' states, so its weight at the Fermi level can be too high."], "caution": "Some of these results are doubtful; see the notes after them.", "structure": {"cell": {"a": 9.782, "b": 11.861, "c": 4.467}, "sites": [["Sr", "4i", 0, 0.2113, 0], ["Mg", "2c", 0.5, 0, 0.5], ["Mg", "4g", 0.2925, 0, 0], ["Zn", "4h", 0.1212, 0, 0.5], ["Zn", "8q", 0.2123, 0.3461, 0.5]], "relaxed_in": "r²SCAN", "starting_structure": "a calculated one from the Alexandria database"}, "values": {"filled_shells": {"Zn 3d": {"electrons_per_atom": 10.0, "centre_eV": -7.47, "lower_mark_eV": -8.0, "upper_mark_eV": -7.1}}, "states_at_the_fermi_level_per_eV_per_atom": 0.48, "mean_states_per_eV_per_atom_in_ranges_from_the_fermi_level": {"−1.5 to 0 eV": 0.44, "−0.3 to 0 eV": 0.49, "0 to 0.3 eV": 0.46, "0 to 1.5 eV": 0.43}, "shares_at_the_fermi_level_percent": {"Sr 4d": 33, "Zn 3d": 1, "the rest": 66}, "states_at_the_fermi_level_per_eV_per_atom_of_its_element": {"Sr 4d": 0.86, "Zn 3d": 0.006}}, "ground_state": {"method": "r²SCAN", "program": "our DFT code", "energy_above_hull_meV_per_atom": 75, "magnetic_order": "none"}, "notes_on_the_results": {"notes": ["Within 1.5 eV of the Fermi level the density of states, per eV and atom and averaged over about 0.1 eV, is highest (0.51) at −0.20 eV. Within 1.5 eV of the Fermi level it is lowest (0.32) at the lower end of that range.", "The rest of the states lies in shells that aren't named, such as most elements' outer s, or in no orbital, as between the atoms. At the Fermi level it is so large that the named shells are a poor description. Most metals' empty p shells aren't projected on, so their neighbours' counts and shares take in part of that weight."]}, "run_times": {"this_property": ["Our DFT code, r²SCAN single point with density of states, 2 runs (11 atoms, 200 k-points, 1,215-point k-mesh for the density of states): 23 to 28 s each on 16 vCPUs (AMD EPYC).", "Of these, the runs added for the analysis of the shells (methods run: r²SCAN) used 6.1 vCPU-minutes.", "Of these, the runs added for the analysis of the Fermi level (methods run: r²SCAN) used 7.5 vCPU-minutes.", "A calculation may also rest on runs that weren't added for it."]}}